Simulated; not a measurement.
{"formula": "HgInAlTe2Se2", "space_group": "P1", "property": "Bader charges", "method": {"name": "r²SCAN+rVV10, with Bader's analysis of the density", "program": "our DFT code", "known_error": "In our tests on over 100 crystals, our DFT code's and VASP's mean charges of an element differed by 0.01 e in the median, and by about 0.3 e at most, in perchlorates, where our DFT code's match a calculation with all the electrons."}, "notes": ["A Bader charge is not an oxidation state: in a salt it's usually smaller, and in an alloy it also counts how the atoms share the space.", "Our own script averages the atoms' charges, and gives any maximum of the density on a bond between two like atoms of a non-metal or metalloid to those atoms.", "The values leave out spin–orbit coupling.", "The remaining notes are on the crystal's structure and ground state.", "The gap in r²SCAN+rVV10 is typically 20 to 30% too narrow, by our tests.", "With spin–orbit coupling a gap in r²SCAN+rVV10 is usually too narrow, so it needn't be nearer the real one than the gap without."], "values": {"mean_charges_e": {"Hg": 0.28, "In": 0.97, "Al": 2.1, "Te": -0.7, "Se": -0.97}, "mean_basin_volumes_Å3": {"Hg": 27.6, "In": 22.6, "Al": 7.4, "Te": 41.5, "Se": 35.3}}, "structure": {"cell": {"a": 5.911, "b": 6.021, "c": 7.205, "alpha": 113.62, "beta": 113.62, "gamma": 90.2}, "sites": [["Hg", "1a", 0, 0, 0], ["In", "1a", 0.2659, 0.7479, 0.4959], ["Al", "1a", 0.4945, 0.5206, 0.9917], ["Te", "1a", 0.0979, 0.1599, 0.7194], ["Te", "1a", 0.834, 0.3778, 0.2676], ["Se", "1a", 0.4127, 0.8757, 0.248], ["Se", "1a", 0.6249, 0.5919, 0.742]], "relaxed_in": "r²SCAN+rVV10", "starting_structure": "a calculated one from the Open Quantum Materials Database"}, "ground_state": {"method": "r²SCAN+rVV10", "program": "our DFT code", "energy_above_hull_meV_per_atom": 48, "magnetic_order": "none"}, "run_times": {"this_property": ["Our DFT code, r²SCAN+rVV10 single point with Bader charges (7 atoms, 180 k-points): 20 s on 16 vCPUs (Intel Xeon)."]}}